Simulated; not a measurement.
{"reaction": "W(C2Me2)(CO)5 → W(CO)5 + butyne", "what": "Loss of C2Me2 from (2-butyne)pentacarbonyltungsten as a neutral molecule, in the gas", "ligands": {"C2Me2": "2-butyne", "CO": "carbonyl"}, "about": "Each species is calculated as one uncharged molecule in vacuum, in its lowest form found, whatever its form in a real solid, liquid or vapour. Molecules are chosen to fill series, and some have never been made.", "series": ["Loss of C2Me2 from M(C2Me2)(CO)5 as a neutral molecule, in the gas", "Loss of L from W(CO)5L as a neutral molecule, in the gas"], "method": {"program": "The DFT code, in Gaussian basis sets, with all electrons and scalar relativity (X2C).", "structures": "Shapes, conformers and spins were searched with the learned potential OrbMol-v2. The lowest few of each spin were then relaxed in PBE0-D3(BJ), which also gave the harmonic vibrations. That used x2c-TZVPPall on C and H, and the energies' basis on other atoms.", "energies": "Single points on those structures, each with a search for lower electronic states, in x2c-TZVPPall (quadruple zeta from K on) with added diffuse functions, and with no counterpoise correction. Open shells are unrestricted, and so is a singlet where that lowers it. Each species has the spin that is lowest in ωB97M-V, which is the main method. ωB97M(2) is a double hybrid. Its second-order term can fail badly for a partly filled d shell, above all in the first row.", "CCSD(T)": "On restricted Hartree–Fock orbitals, in x2c-TZVPPall, plus MP2's change on going to x2c-QZVPPall with added diffuse functions. Hf to Hg instead have cc-pwCVTZ-PP and cc-pwCVQZ-PP, with core potentials. The valence is correlated, with any shells just under it, and the rest is frozen. It isn't extrapolated to a complete basis.", "thermal_terms": "An ideal gas at 1 bar, of rigid rotors with PBE0-D3(BJ)'s unscaled harmonic vibrations. The entropy of modes under about 100 cm⁻¹ is damped by Grimme's formula. Only one conformer counts, so entropies and free energies of floppy molecules are rough. All the methods share these terms, and the spin–orbit shift.", "charges_and_bond_orders": "Intrinsic charges and spin populations come from the DFT code's own form of intrinsic atomic orbitals, and bond orders are Wiberg–Mayer indices in similar orbitals.", "spin_orbit_coupling": "Its shift is that of self-consistent two-component PBE0, in a triple-zeta basis with spin–orbit core potentials on heavy atoms. A light degenerate radical has its first-order lowering instead, and a free F, Cl or Br atom has its hydride's shift plus that lowering (an atom's from the DFT code's built-in PBE atom)."}, "check_against_measurements": "On 25 measured binding enthalpies of neutral ligands (mostly CO on transition metals, and amines and ethers on group 13), ωB97M-V is off by a mean of 13 kJ/mol (12%), and misses the marks that were set beforehand. Its changes between like molecules are 52% off, and 23 of the 27 clear ones have the right sign. The other methods' mean errors are PBE0-D3(BJ) 14% (a miss), r²SCAN-D4 17% (a miss), ωB97M(2) 27% (a miss), CCSD(T) 9.9% on 18. CCSD(T)'s leaves out 2 cases with a free Cu atom or opposed spins, withheld by a rule made after this check showed that such values can be far off.", "check_of_the_search": "Of 139 random reactions that were searched again, with 2.5 times the effort and other random starts, 0 of 263 species and 2 of 32 saddles came out over 4 kJ/mol lower. The largest fall in a barrier was 41 kJ/mol (13%). The reaction enthalpies moved by a mean of 0.1 kJ/mol (0.04%). That leaves out 1 whose repeat hadn't ended.", "products_less_reactants": {"enthalpy_at_298_K_kJ_per_mol": {"ωB97M-V": 131.3, "PBE0-D3(BJ)": 130.9, "r²SCAN-D4": 129.4, "ωB97M(2)": 141.3, "CCSD(T)": 132.1}, "agreement": "The 5 values agree on its sign. They span 12 kJ/mol, or 9% of ωB97M-V's.", "its_parts_kJ_per_mol": {"ωB97M-V electronic energy": 137.1, "spin–orbit shift": -1.0, "PBE0-D3(BJ) zero-point energy": -4.8, "heating to 298 K": 0.0}, "PBE0-D3(BJ)_entropy_at_298_K_J_per_mol_K": 159, "ωB97M-V_Gibbs_energy_at_1_bar_kJ_per_mol": {"298 K": 84, "500 K": 51, "700 K": 19}, "D3(BJ)_dispersion's_part_of_PBE0's_value_kJ_per_mol": 23.6}, "the_broken_bond_in_PBE0-D3(BJ)": {"ligand": "C2Me2", "binds": "by 2 of its 2 possible donor atoms", "distances_Å": {"W–C": [2.426, 2.426]}, "sum_of_those_bonds'_orders": 0.5, "ligand's_intrinsic_charge_e": 0.04, "ligand's_Bader_charge_e": -0.02, "electronic_energy_to_part_the_unrelaxed_fragments_kJ_per_mol": 177, "their_relaxation_afterwards_kJ_per_mol": {"the rest": -5, "the ligand": -35}}, "ceilings_on_the_rate": {"method": "A rough ceiling, as no path was searched: the equilibrium constant, times the rate at which the two products would rejoin if every collision of hard spheres 5 Å across did so, and at most kT/h. A barrier to rejoining, a change of spin or the need to line up makes the real rate lower, perhaps by powers of ten. It's the forward rate alone, in the high-pressure limit, so a small molecule at a reactor's pressure can be far slower, and a surface far faster. The rates aren't checked against measurements, and an error of 10 kJ/mol changes one 8-fold at 300 °C. The methods share their entropies, whose error can be tenfold too, and isn't in the spread.", "200 °C": {"log10_of_the_rate_per_s": {"ωB97M-V": 3.6, "PBE0-D3(BJ)": 3.7, "r²SCAN-D4": 3.9, "ωB97M(2)": 2.5, "CCSD(T)": 3.6}, "spread_across_methods_in_powers_of_ten": 1.3, "in_ωB97M-V": {"set_by": "the products' parting", "ΔH_kJ_per_mol": 129, "log10_of_the_prefactor_of_exp(−ΔH/RT)_per_s": 17.9}}, "300 °C": {"log10_of_the_rate_per_s": {"ωB97M-V": 6.1, "PBE0-D3(BJ)": 6.2, "r²SCAN-D4": 6.3, "ωB97M(2)": 5.2, "CCSD(T)": 6.1}, "spread_across_methods_in_powers_of_ten": 1.1, "in_ωB97M-V": {"set_by": "the products' parting", "ΔH_kJ_per_mol": 127, "log10_of_the_prefactor_of_exp(−ΔH/RT)_per_s": 17.7}}, "400 °C": {"log10_of_the_rate_per_s": {"ωB97M-V": 7.9, "PBE0-D3(BJ)": 7.9, "r²SCAN-D4": 8.0, "ωB97M(2)": 7.1, "CCSD(T)": 7.8}, "spread_across_methods_in_powers_of_ten": 0.9, "in_ωB97M-V": {"set_by": "the products' parting", "ΔH_kJ_per_mol": 126, "log10_of_the_prefactor_of_exp(−ΔH/RT)_per_s": 17.6}}}, "species": [{"species": "W(C2Me2)(CO)5", "name": "(2-butyne)pentacarbonyltungsten", "formula": "C9H6O5W", "spin": "singlet", "spins_tried": ["singlet", "triplet", "quintet"], "starts_relaxed": {"by the learned potential": 34, "by DFT, until clearly higher": 3}, "in_PBE0-D3(BJ)": {"bonds_to_the_centre": [{"ligand": "C2Me2", "count": 1, "binds": "by 2 of its 2 possible donor atoms", "distances_Å": {"W–C": [2.426, 2.426]}, "sum_of_those_bonds'_orders": 0.5, "ligand's_intrinsic_charge_e": 0.04}, {"ligand": "CO", "count": 4, "distances_Å": {"W–C": 2.038}, "bond_order": 0.84, "relaxed_force_constant_N_per_m": 244, "ligand's_intrinsic_charge_e": -0.06}, {"ligand": "CO", "count": 1, "distances_Å": {"W–C": 1.987}, "bond_order": 1.03, "relaxed_force_constant_N_per_m": 307, "ligand's_intrinsic_charge_e": -0.06}], "angles_degrees": {"C–W–C": [88, 89, 91, 175, 178], "C–W–C2Me2": [91, 92, 180]}, "centre's_charge_e": {"intrinsic": 0.27, "Bader": 1.52}, "dipole_moment_D": 4.57, "highest_filled_level_eV": -6.07, "orbital_gap_eV": 4.4, "zero_point_energy_kJ_per_mol": 335.7, "entropy_at_298_K_J_per_mol_K": 572, "strongest_harmonic_infrared_bands_[cm⁻¹,km/mol]": [[397, 111], [601, 102], [1044, 72], [2056, 5418], [2173, 193]], "atoms_Å": "W 0.000 0.000 0.000; C -0.309 2.984 -1.731; C -0.443 2.348 -0.423; C -0.650 2.203 0.781; C -1.010 2.510 2.163; H -0.989 2.539 -2.458; H 0.705 2.877 -2.119; H -0.537 4.049 -1.648; H -1.289 3.562 2.246; H -1.852 1.900 2.495; H -0.176 2.318 2.840; C -0.981 -0.181 -1.778; O -1.523 -0.326 -2.772; C -1.723 -0.522 0.958; O -2.680 -0.842 1.490; C 1.738 0.460 -0.963; O 2.717 0.689 -1.502; C 0.462 -1.926 -0.151; O 0.729 -3.038 -0.239; C 1.019 0.020 1.765; O 1.603 -0.009 2.746"}}, {"species": "W(CO)5", "name": "pentacarbonyltungsten", "formula": "C5O5W", "spin": "singlet", "spins_tried": ["singlet", "triplet", "quintet"], "starts_relaxed": {"by the learned potential": 42, "by DFT, until clearly higher": 4}, "in_PBE0-D3(BJ)": {"bonds_to_the_centre": [{"ligand": "CO", "count": 4, "distances_Å": {"W–C": 2.04}, "bond_order": 0.85, "relaxed_force_constant_N_per_m": 238, "ligand's_intrinsic_charge_e": -0.05}, {"ligand": "CO", "count": 1, "distances_Å": {"W–C": 1.928}, "bond_order": 1.28, "relaxed_force_constant_N_per_m": 385, "ligand's_intrinsic_charge_e": -0.04}], "angles_degrees": {"C–W–C": [89, 90, 178, 179]}, "centre's_charge_e": {"intrinsic": 0.23, "Bader": 1.46}, "dipole_moment_D": 2.82, "highest_filled_level_eV": -6.98, "orbital_gap_eV": 3.47, "zero_point_energy_kJ_per_mol": 109.6, "entropy_at_298_K_J_per_mol_K": 443, "strongest_harmonic_infrared_bands_[cm⁻¹,km/mol]": [[397, 120], [589, 36], [621, 58], [2041, 1027], [2072, 4832]], "atoms_Å": "W 0.000 0.000 0.000; C 0.939 -1.096 -1.442; O 1.513 -1.698 -2.220; C -0.891 1.103 1.466; O -1.339 1.726 2.309; C 1.702 0.277 0.862; O 2.717 0.443 1.375; C -0.261 -1.689 1.114; O -0.358 -2.623 1.759; C 0.305 1.697 -1.091; O 0.524 2.650 -1.675"}}, {"species": "butyne", "name": "2-butyne", "formula": "C4H6", "smiles": "CC#CC", "spin": "singlet"}], "run_times": ["search over shapes, conformers and spins, with the learned potential OrbMol-v2, 3 runs (10 to 21 atoms): 20 to 267 s each on 4 vCPUs (AMD EPYC).", "PBE0-D3(BJ) relaxations and vibrations, in the DFT code (21 atoms): 1,261 s on 16 vCPUs (Intel Xeon).", "single points in four functionals, with PBE0's charges and bond orders, in the DFT code (21 atoms): 208 s on 16 vCPUs (AMD EPYC).", "PBE0-D3(BJ) relaxations and vibrations, in the DFT code (11 atoms): 1,379 s on 8 vCPUs (AMD EPYC).", "single points in four functionals, with PBE0's charges and bond orders, in the DFT code (11 atoms): 186 s on 8 vCPUs (AMD EPYC).", "PBE0-D3(BJ) relaxations and vibrations, in the DFT code (10 atoms): 13 s on 4 vCPUs (AMD EPYC).", "single points in four functionals, with PBE0's charges and bond orders, in the DFT code (10 atoms): 22 s on 4 vCPUs (AMD EPYC).", "PBE0 single points without and with spin–orbit coupling, in the DFT code, 2 runs (11 to 21 atoms): 8 to 56 s each on 8 vCPUs (AMD EPYC).", "CCSD(T) in a triple-zeta basis, and MP2 in a quadruple-zeta one, in the DFT code (21 atoms): 68 s on one H100.", "CCSD(T) in a triple-zeta basis, and MP2 in a quadruple-zeta one, in the DFT code (11 atoms): 418 s on 16 vCPUs (AMD EPYC).", "PBE0 single points without and with spin–orbit coupling, in the DFT code (10 atoms): 4 s on 4 vCPUs (AMD EPYC).", "CCSD(T) in a triple-zeta basis, and MP2 in a quadruple-zeta one, in the DFT code (10 atoms): 13 s on 8 vCPUs (AMD EPYC).", "PBE0-D3(BJ) single points of the two unrelaxed fragments, in the DFT code (11 atoms): 19 s on 8 vCPUs (AMD EPYC)."]}